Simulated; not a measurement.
{"formula": "Bi3SbTe2", "space_group": "C2/c", "property": "Bader charges", "method": {"name": "r²SCAN+rVV10, with Bader's analysis of the density", "program": "our DFT code", "known_error": "In our tests on over 100 crystals, our DFT code's and VASP's mean charges of an element differed by 0.01 e in the median, and by about 0.3 e at most, in perchlorates, where our DFT code's match a calculation with all the electrons."}, "notes": ["A Bader charge is not an oxidation state: in a salt it's usually smaller, and in an alloy it also counts how the atoms share the space.", "Our own script averages the atoms' charges, and gives any maximum of the density on a bond between two like atoms of a non-metal or metalloid to those atoms.", "Electrons between the atoms, as in an electride, count as an atom's unless the density has a maximum there.", "The values leave out spin–orbit coupling."], "structure": {"cell": {"a": 7.923, "b": 12.921, "c": 8.004, "beta": 107.28}, "sites": [["Bi", "4c", 0.25, 0.25, 0], ["Bi", "8f", 0.2367, 0.0788, 0.4951], ["Sb", "4e", 0, 0.916, 0.25], ["Te", "4e", 0, 0.2476, 0.25], ["Te", "4e", 0, 0.5838, 0.25]], "relaxed_in": "r²SCAN+rVV10", "starting_structure": "a calculated one from the Alexandria database"}, "values": {"mean_charges_e": {"Bi": 0.41, "Sb": -0.29, "Te": -0.47}, "mean_basin_volumes_Å3": {"Bi": 30.3, "Sb": 32.8, "Te": 35.9}}, "ground_state": {"method": "r²SCAN+rVV10", "program": "our DFT code", "energy_above_hull_meV_per_atom": 105, "magnetic_order": "none"}, "run_times": {"this_property": ["Our DFT code, r²SCAN+rVV10 single point with Bader charges (12 atoms, 240 k-points): 21 s on 16 vCPUs (AMD EPYC)."]}}